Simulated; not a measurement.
{"formula": "MgCr2HfS6", "space_group": "R3", "property": "magnetic ground state among collinear orders", "method": {"name": "r²SCAN", "program": "dft", "known_error": "On insulators without a U in our tests, it told rightly whether a magnet has a net moment or is an antiferromagnet in 124 of 135, missed measured ordered moments by 0.4 μB on average, and gave an order to 9 of 22 that really have none. Its competing phases and elements may have used any of our builds. Put on one zero, their energies agreed within 0.13 meV per atom in nine of ten, but about one magnetic run in fifty ended in another state."}, "notes": ["The moments are spins alone, and a site's is that within a sphere whose radius is about 0.4 of its atom's shortest bond.", "A label such as Cr1 counts that element's sites, in the structure's order.", "The values with spin–orbit coupling rest on a further run, with no atom moved and the spins started along c. All the others leave it out."], "caution": "Some of these results are doubtful; see the notes after them.", "values": {"magnetic_order": "ferromagnetic", "kind_of_order_is_decided_in_this_method": true, "net_moment_μB_per_formula_unit": 6.0, "magnetisation_T": 0.37, "site_moments_μB": {"Cr1": 2.76, "Cr2": 2.79, "S1": -0.04, "S2": -0.04}, "with_spin_orbit": {"sizes_of_spin_moments_μB": {"Cr": 2.78}, "net_spin_moment_μB_per_formula_unit": 6.0}, "without_it_on_the_same_k_points": {"sizes_of_spin_moments_μB": {"Cr": 2.78}, "net_spin_moment_μB_per_formula_unit": 6.0}, "list_of_orders": [{"order": "parallel spins", "energy_meV_per_magnetic_atom": 0}, {"order": "spins opposed in 1/6 of the Cr1–Cr2 pairs at 4.56 Å and 1/3 of the Cr1–Cr1 pairs at 6.22 Å", "energy_meV_per_magnetic_atom": 4.1}, {"order": "spins opposed in 1/3 of the Cr1–Cr2 pairs at 4.56 Å and 2/3 of the Cr1–Cr1 pairs at 6.22 Å", "energy_meV_per_magnetic_atom": 7.4}, {"order": "spins opposed in all of the Cr1–Cr2 pairs at 4.56 Å and none of the Cr1–Cr1 pairs at 6.22 Å", "energy_meV_per_magnetic_atom": 24}]}, "structure": {"cell": {"a": 6.219, "c": 16.893}, "sites": [["Mg", "3a", 0, 0, 0], ["Cr", "3a", 0, 0, 0.1939], ["Cr", "3a", 0, 0, 0.6942], ["Hf", "3a", 0, 0, 0.5038], ["S", "9b", 0.0306, 0.3469, 0.7689], ["S", "9b", 0.0358, 0.6895, 0.2691]], "relaxed_in": "r²SCAN", "starting_structure": "a calculated one from the Alexandria database"}, "ground_state": {"method": "r²SCAN", "program": "dft", "energy_above_hull_meV_per_atom": 91}, "notes_on_the_results": {"notes": ["By their coarse meshes of k-points, the list's energies can be several meV off.", "This is the lowest state found from ten collinear starts. The list's distances and energies, per Cr, are from rougher runs with fewer k-points, on the structure relaxed from parallel spins. With the full k-points, and relaxed only where that promised a gain, the best other state of short period (spins opposed in 1/3 of the Cr1–Cr2 pairs at 4.56 Å and 2/3 of Cr1–Cr1 at 6.22 Å) lies 7.5 meV per Cr higher. An order that turns over less often, as with two layers up and two down, or unevenly, as with one spin in four, lies closer to parallel spins, at +4.3 meV per Cr with the full k-points, but isn't counted as the best other state. The list leaves out further states, from +11.8 up.", "Without a U, the gap in r²SCAN of a compound with moments on an open d shell can be several times too narrow."]}}